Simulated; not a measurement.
{"formula": "BaAg7F12", "space_group": "Im-3", "property": "electric field gradients and quadrupole couplings", "method": {"name": "r²SCAN", "program": "dft", "known_error": "In our tests on 74 crystals, none a known magnet or with a U, 83 quadrupole couplings lay typically 10% from the measured ones, but small ones can be far off, and in four salts with nearly degenerate d orbitals Fe's Mössbauer splittings were mostly 1.6 to 3 times too large."}, "notes": ["The gradients are for atoms at rest. Vzz is the tensor's principal value of largest size. A site's number counts its element's sites in the structure's order.", "The gradients are those of the magnetic state, whose order, uneven filling of the orbitals or slight distortion can give a site a gradient or an asymmetry that the structure's symmetry forbids. Where it makes a site's atoms differ, the largest is given.", "The remaining notes are on the crystal's structure and ground state.", "Without a U, r²SCAN can turn an insulating oxide or halide with moments into a metal.", "r²SCAN can give a metal moments that are too large, or that the real one lacks, and can choose the wrong order."], "caution": "Some of these results are doubtful; see the notes after them.", "structure": {"cell": {"a": 8.509}, "sites": [["Ag", "6b", 0, 0.5, 0.5], ["Ag", "8c", 0.25, 0.25, 0.25], ["Ba", "2a", 0, 0, 0], ["F", "24g", 0, 0.1708, 0.2899]], "relaxed_in": "r²SCAN", "starting_structure": "a calculated one from the Open Quantum Materials Database"}, "values": {"sites": {"Ag1": {"Vzz_1e21_V_per_m2": 11.9, "asymmetry": 0.37, "Vzz_axis": "along ⟨100⟩"}, "Ag2": {"Vzz_1e21_V_per_m2": -0.33, "asymmetry": 0.0, "Vzz_axis": "along ⟨111⟩"}, "Ba": {"Vzz_1e21_V_per_m2": 0.0}, "F": {"Vzz_1e21_V_per_m2": 6.6, "asymmetry": 0.97}}}, "ground_state": {"method": "r²SCAN", "program": "dft", "energy_above_hull_meV_per_atom": 22, "magnetic_order": "ferromagnetic"}, "notes_on_the_results": {"notes": ["At Ag2, a coarser mesh of k-points changes the gradient by 12%.", "By Löwdin's projections, Ag1's d orbitals hold 9.84 electrons, and dxy + dx²−y² − (dxz + dyz)/2 − dz² is −0.07, with z along the axis of Vzz; Ag2's d orbitals hold 9.58 electrons, and dxy + dx²−y² − (dxz + dyz)/2 − dz² is +0.05, with z along the axis of Vzz. These counts move charge from anions to cations, so they compare only between sites with like neighbours, and to about 0.03 electron. A positive imbalance makes Vzz more positive, but uneven p orbitals, which aren't counted, often outweigh it.", "At F, a coarser mesh of k-points may change the gradient by up to a quarter, or by 0.04 × 10²¹ V/m² where it is small.", "Where the asymmetry is near 1, Vzz's sign and axis say little.", "The remaining notes are on the crystal's structure and ground state.", "The Ag ions lie on a symmetry axis and, by a rough count from the net moment, may have their d level partly filled. Uniform strains that split it led to no clearly lower state, but no run started from a Jahn–Teller distortion that alternates from ion to ion. So r²SCAN could have missed a gap that needs such a distortion, or an order of the orbitals or charges.", "The ground state's Fermi level lies about 0.6 eV below a gap of about 1.2 eV, with 3 holes between them for every 20 atoms."]}, "run_times": {"this_property": ["r²SCAN single point with electric field gradients, 2 runs (20 atoms, spin-polarised): 23 s (256 k-points) and 38 s (9×9×9 k-mesh) on 16 vCPUs (AMD EPYC).", "r²SCAN single point (20 atoms, 256 k-points, spin-polarised): 30 s on 16 vCPUs (AMD EPYC).", "Together these used 24 vCPU-minutes."]}}